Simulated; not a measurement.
{"formula": "Cu3V4S8", "space_group": "Cm", "property": "effective masses", "method": {"name": "HSE06 without spin–orbit coupling or phonons, as the bare bands' conductivity masses, averaged over each edge's carriers at 300 K", "program": "dft"}, "notes": ["The masses are averaged over any magnetic domains, with the moments held in their order, which a real crystal may have lost at 300 K.", "Holes at 300 K, from the DFT code's levels in HSE06, without spin–orbit coupling, which isn't set up here for magnets. The sums are on a k-mesh of 2,880 points, which is filled where there are carriers. HSE06's levels were found at 432 distinct points, and give a gap of 0.68 eV.", "HSE06 can open a false gap in a magnetic chalcogenide, pnictide or intermetallic compound of V, Cr, Fe, Co or Ni that is really a metal, or make a real gap far too wide: in one of our tests three times the measured one.", "The remaining notes are on the crystal's structure and ground state.", "r²SCAN can choose the wrong magnetic order, or give one to a crystal that really has none."], "caution": "Some of these results are doubtful; see the notes after them.", "structure": {"cell": {"a": 11.951, "b": 6.956, "c": 7.285, "beta": 123.43}, "sites": [["Cu", "2a", 0, 0, 0], ["Cu", "4b", 0.2441, 0.2418, -0.0059], ["V", "2a", 0.3618, 0, 0.5716], ["V", "2a", 0.8352, 0, 0.566], ["V", "4b", 0.1077, 0.274, 0.5601], ["S", "2a", 0.0906, 0, 0.7832], ["S", "2a", 0.1192, 0, 0.3619], ["S", "2a", 0.6036, 0, 0.3203], ["S", "2a", 0.6008, 0, 0.8122], ["S", "4b", 0.3498, 0.2502, 0.8064], ["S", "4b", 0.3648, 0.2516, 0.3548]], "relaxed_in": "r²SCAN", "starting_structure": "a measured one from the Crystallography Open Database"}, "values": {"electron_mass_mₑ": 4.4, "electron_mass_in_the_lightest_direction_mₑ": 1.9, "electron_mass_in_the_heaviest_direction_mₑ": "over 50", "electron_density_of_states_mass_mₑ": 6.4, "effective_density_of_conduction_states_at_300_K_per_cm3": 4e+20, "hole_mass_mₑ": null}, "ground_state": {"method": "r²SCAN", "program": "dft", "energy_above_hull_meV_per_atom": 73, "magnetic_order": "antiferromagnetic", "kind_of_order_is_decided_in_this_method": false}, "notes_on_the_results": {"notes": ["Electrons at 300 K, from the DFT code's levels in HSE06, without spin–orbit coupling, which isn't set up here for magnets. The sums are on a k-mesh of 1,280 points, which is filled where there are carriers. HSE06's levels were found at 447 distinct points, and give a gap of 0.68 eV.", "Over all their valleys, the conductivity mass is 1.87 mₑ at 18° from the normal to the ab plane, 7.35 along b and 72 at 18° from a, with a harmonic mean of 4.38. The density-of-states mass is 6.38 mₑ, and so the complexity factor is 1.8, which is that mass over the conductivity mass's harmonic mean in all three directions, both unrounded, to the power 3/2. Among the calculated states within 0.1 eV of the edge, the next band of its spin lies at least 0.04 eV higher at the same wavevector.", "A mass over 50 mₑ is only rough.", "The magnetic cell is twice as large as the crystal's primitive cell. That folds the bands, so the next band can be the same one, brought from another wavevector.", "Over all their valleys, the conductivity mass is 0.95 mₑ at 11° from the normal to the ab plane, 1.38 along b and 2.18 at 11° from a, with a harmonic mean of 1.34. The density-of-states mass is 1.38 mₑ, and so the complexity factor is 1.0, which is that mass over the conductivity mass's harmonic mean in all three directions, both unrounded, to the power 3/2. Among the calculated states within 0.1 eV of the edge, the next band of its spin lies at least 0.03 eV lower at the same wavevector.", "The holes' figures aren't settled, and so give no value, since between the two densest k-meshes that were run, the masses differ by up to 16%, and the complexity factors by up to 9%.", "Real carriers in bands so narrow often hop as small polarons, which are left out.", "The remaining notes are on the crystal's structure and ground state.", "Its volume ends 5% larger than in the measured structure from which it began, which is beyond the usual error.", "The magnetic order is undecided, since the lowest states are too close to rank with confidence.", "Against the structure on which the magnetic orders were first compared, the lowest one's relaxation shifts atoms by up to 0.12 Å.", "Calculated moments can open a gap as narrow as this crystal's in one that is really a metal, as r²SCAN's do in TaSe₂, though a real gap may also be wider."], "on_the_method": {"known_error": "We have no test on magnets or on bands so narrow or on so narrow a gap, and in our tests on 15 crystals without moments and with gaps over 1 eV, HSE06's electron masses were typically 10% from the measured ones, while holes' are less sure."}}, "run_times": {"this_property": ["HSE06 single point with band energies, 123 runs (30 atoms, 18 k-points, spin-polarised): from 15 min (bands at 1 k-point) to 27 min (bands at 7 k-points) on 32 vCPUs, summing to 41 h.", "PBEsol+U single point, 6 runs (30 atoms, 9 k-points, spin-polarised): 73 s to 2.3 min each on 4 vCPUs (AMD EPYC), summing to 12 min.", "PBEsol+U search for the lowest filling of the orbitals (30 atoms, 9 k-points, spin-polarised, light settings): 15 min on 4 vCPUs (AMD EPYC).", "Together these used 1329 vCPU-hours."]}}